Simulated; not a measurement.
{"formula": "La3Co2Zn4", "space_group": "C2/m", "property": "magnetic ground state among collinear orders", "method": {"name": "r²SCAN", "program": "dft", "known_error": "On metals of V to Ni other than oxides and halides in our tests, it told rightly whether a magnet has a net moment or is an antiferromagnet in 82 of 96, made strong magnets' net moments 14% too large on average, and gave moments to 13 of 22 that have no magnetic order. Its competing phases and elements may have used any of our builds. Put on one zero, their energies agreed within 0.13 meV per atom in nine of ten, but about one magnetic run in fifty ended in another state."}, "notes": ["The moments are spins alone, and a site's is that within a sphere whose radius is about 0.4 of its atom's shortest bond.", "A label such as La2 counts that element's sites, in the structure's order.", "r²SCAN puts the magnetic metals Cr, Fe and Co too low in energy beside many of their compounds, so one that has been made can seem unstable, most of all where that element is among its competing phases.", "Plain r²SCAN's moments in the antiferromagnetic metals that we tested were about right where the measured ones are large, but 1 to 2 μB too high where those are about 2 μB or less. Plain r²SCAN also gives moments, small or large, to many metals that have no magnetic order."], "caution": "Some of these results are doubtful; see the notes after them.", "structure": {"cell": {"a": 10.975, "b": 4.429, "c": 8.461, "beta": 106.26}, "sites": [["La", "2a", 0, 0, 0], ["La", "4i", 0.3301, 0, 0.3446], ["Co", "4i", 0.3944, 0, 0.7247], ["Zn", "4i", 0.0532, 0, 0.3805], ["Zn", "4i", 0.2826, 0, 0.9421]], "relaxed_in": "r²SCAN", "starting_structure": "a calculated one from the Alexandria database"}, "values": {"magnetic_order": "antiferromagnetic", "kind_of_order_is_decided_in_this_method": true, "net_moment_μB_per_formula_unit": 0.0, "site_moments_μB": {"La2": [0.05, -0.05], "Co": [1.57, -1.57], "Zn1": [0.03, -0.03]}, "list_of_orders": [{"order": "the ground state's order (spins opposed in none of the Co–Co pairs at 4.46 Å, all at 4.51 Å, all at 4.77 Å and all at 4.95 Å)", "energy_meV_per_magnetic_atom": -35}, {"order": "spins opposed in none of the Co–Co pairs at 4.46 Å, none at 4.51 Å, all at 4.77 Å and all at 4.95 Å", "energy_meV_per_magnetic_atom": -11.8}, {"order": "spins opposed in none of the Co–Co pairs at 4.46 Å, none at 4.51 Å, all at 4.77 Å and none at 4.95 Å", "energy_meV_per_magnetic_atom": -7.0}, {"order": "spins opposed in none of the Co–Co pairs at 4.46 Å, all at 4.51 Å, none at 4.77 Å and all at 4.95 Å", "energy_meV_per_magnetic_atom": -6.0}, {"order": "parallel spins", "energy_meV_per_magnetic_atom": 0}, {"order": "spins opposed in all of the Co–Co pairs at 4.46 Å, none at 4.51 Å, half at 4.77 Å and none at 4.95 Å", "energy_meV_per_magnetic_atom": 35}]}, "ground_state": {"method": "r²SCAN", "program": "dft", "energy_above_hull_meV_per_atom": 116}, "notes_on_the_results": {"notes": ["By their coarse meshes of k-points, the list's energies can be several meV off.", "Spins are parallel out to 4.43 Å, and opposed in all of the Co–Co pairs at 4.59 Å and in all at 4.76 Å. The spins form alternating (001) layers, 3.6 to 4.5 Å apart.", "This is the lowest state found from 13 collinear starts. The list's distances and energies, per Co, are from rougher runs with fewer k-points, on the structure relaxed from parallel spins. With the two compared states relaxed and with the full k-points, this state lies 43 meV per Co below parallel spins. The list leaves out further states, from −5.5 up."]}}